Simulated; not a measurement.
{"formula": "Sr3BiN", "space_group": "Pm-3m", "property": "point defect", "of": {"defect": "Bi on N's site"}, "method": {"name": "r²SCAN+rVV10 supercell at one k-point, searched from several starting structures in PBEsol, corrected for its size, and set against HSE06's band edges", "program": "VASP 6.6.1, with our DFT code for the band edges and the permittivity, and pydefect 0.10.1 for the correction", "known_error": "This sort of defect wasn't checked systematically, but donors' levels deeper than 0.1 eV were 0.4 eV from measured ones on average, and anion vacancies' 0.6 eV; formation energies were 0.5 eV off for Schottky and Frenkel pairs, nearly all in halides, and a like calculation of neutral oxygen vacancies was 0.8 eV off."}, "notes": ["Charges from +2 to −2 were calculated, in a supercell of 50 atoms whose images lie 11.6 Å apart. There, at one mean-value k-point, away from Γ, VASP relaxed 14 defect structures with PBEsol, and then, with r²SCAN+rVV10, the best at each charge that the defect held. A relaxation stops, often at its first step in the second functional, once it is predicted to gain under 4 meV more in the first or 8 meV in the second, and that gain is counted. One that runs out of steps may have up to 50 meV left. The size correction (after Kumagai and Oba) uses a static permittivity of 28.", "N₂ is taken as no richer than at 1000 K and 1 bar, and all else is at 0 K.", "The remaining notes are on the crystal's structure and ground state.", "The ground state's two gaps alone don't show whether spin–orbit coupling has inverted the bands.", "Without spin–orbit coupling, the gap in r²SCAN+rVV10 of a compound of Pb, Bi or Po can be far wider than the real one, as it is in PbTe and Bi₂Te₃.", "With spin–orbit coupling a gap in r²SCAN+rVV10 is usually too narrow, unless the bands are inverted, so it needn't be nearer the real one than the gap without."], "caution": "Some of these results are doubtful; see the notes after them.", "values": {"host_band_gap_eV": 0.92, "stable_charges": [1, 0], "transition_levels": [{"charges": "+1/0", "above_valence_band_eV": 0.17, "below_conduction_band_eV": 0.75}], "formation_energy_with_fermi_level_at_valence_band_top_eV": {"+2": 3.88, "+1": 3.87, "0": 4.03}, "formation_energy_with_fermi_level_in_mid_gap_eV": 4.03, "growth_for_these_energies": {"favours_the_defect": "most", "chemical_potentials_from_elements_at_0_K_eV": {"Bi": -1.06, "N": -1.03}, "in_equilibrium_with": ["solid Sr₃Bi₂ (structure by analogy)"]}, "opposite_growth": {"chemical_potentials_from_elements_at_0_K_eV": {"Bi": -2.81, "N": -1.03}, "in_equilibrium_with": ["N₂ gas at 1000 K and 1 bar", "solid Sr₂N from the Materials Project"], "adds_to_formation_energy_eV": 1.75}, "unpaired_electrons": {"+1": 1, "0": 0}, "capture_of_a_carrier": {"charge_before": 1, "captures": "electron", "zero_phonon_line_eV": 0.75, "relaxation_energy_eV": 0.17, "mean_phonon_energy_meV": null, "huang_rhys_factor": null, "classical_barrier_to_nonradiative_capture_eV": null, "emission_peak_if_radiative_eV": 0.59, "emission_width_at_300_K_eV": 0.22}}, "structure": {"cell": {"a": 5.199}, "sites": [["Sr", "3c", 0, 0.5, 0.5], ["Bi", "1a", 0, 0, 0], ["N", "1b", 0.5, 0.5, 0.5]], "relaxed_in": "r²SCAN+rVV10", "starting_structure": "a calculated one from the Materials Project"}, "ground_state": {"method": "r²SCAN+rVV10", "program": "our DFT code", "energy_above_hull_meV_per_atom": 0, "magnetic_order": "none"}, "notes_on_the_results": {"notes": ["Aligned by the mean electrostatic potential, HSE06's valence-band top lies 0.35 eV below r²SCAN+rVV10's, and its conduction-band bottom 0.08 eV above r²SCAN+rVV10's, whose gap is 0.49 eV with the supercell's settings. These values leave out spin–orbit coupling, which narrows the ground state's gap by 0.21 eV. Unless it is said below, a deep level stays put while those edges move, so its depth changes by that edge's shift.", "At a charge of 0, it has 6 Sr at 2.93 Å, where N had 6 Sr at 2.60 Å. At a charge of +1, with one unpaired electron and 39% of the atoms' spin on one Bi, it has 6 Sr at 2.93 to 2.96 Å, where N had 6 Sr at 2.60 Å.", "At a charge of +1 the defect can capture an electron from the conduction-band bottom, which frees 0.75 eV. The atoms then move, by 1.4 amu^½ Å in mass-weighted distance, and give 0.17 eV to phonons, so the emission peaks at 0.59 eV. Of that relaxation, 0.12 eV is the correction for the cell's size, mostly for the ions' polarisation beyond it. The motion and its forces are only those within the cell. They relax too little within the cell for the phonons' energy to be told from noise, but by a classical estimate the band is 0.22 eV wide at half its height at 300 K. As it came, that energy is 32 meV, for a Huang–Rhys factor of 5.2, which is only for information. The two states' parabolas cross 0.52 eV up, which is the classical barrier to capture without light. Any error in HSE06's gap passes into these energies. With so little relaxation the barrier can't be told from noise either. In our tests in GaN, this method's emission peaks were 0.15 to 0.9 eV too low.", "At a charge of +2, where it isn't stable, the last carriers may be the band's own, which only so small a cell holds near the defect. The level (+1/0) lies inside r²SCAN's own valence band, and would leave the gap if it moved with that edge to HSE06's. An electron that might trap itself beside it wasn't sought. Only the nearest neighbours are listed, so longer bonds may be left out.", "The remaining notes are on the crystal's structure and ground state.", "Learned potentials relaxed some other structures of this formula and put them higher, and DFT didn't calculate them, so one may still be lower."]}, "run_times": {"this_property": ["Our DFT code, r²SCAN single point, 2 runs (5 atoms): 5 s (54 k-points) and 6 s (256 k-points) on 4 vCPUs (AMD EPYC).", "Our DFT code, r²SCAN single point with band energies, 3 runs (5 atoms): from 5 s (256 k-points, bands at 2 k-points) to 10 s (256 k-points, bands at 44 k-points) on 4 vCPUs (AMD EPYC), summing to 21 s.", "Our DFT code, HSE06 single point (5 atoms, 108 k-points): 14 s on 16 vCPUs (AMD EPYC).", "Our DFT code, r²SCAN DFPT Γ-point phonons, permittivity and Born charges with their ground state (5 atoms, 256 k-points, 2,048-point k-mesh for the density and further k-points of its own for the field's response): 26 s on 16 vCPUs (AMD EPYC).", "pydefect, finite-size charge corrections, 20 runs: 2 to 4 s each on 4 vCPUs (AMD EPYC), summing to 46 s.", "Its runs, timed or not, include those on the perfect crystal, and any on an element, but not those behind its hull of competing phases."]}}